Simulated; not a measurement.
{"step": "BH2OH* → BH2* + OH*", "face": "Ru(0001)", "about": "Part of a network of reactions for the thermal atomic layer deposition of Ru on itself. The slab was cut from the crystal at rev-vdW-DF2's lattice (a = 2.711, c = 4.276 Å), and is 6.4 Å thick, with its lowest 50% of atoms held. In rev-vdW-DF2's tests of this slab with Cl, CO and an adatom, a finer k-mesh than the energies' moved an energy of adsorption by up to 0.01 eV (0.5%), a wider cell (where the site was the same) by 0.01 eV (0.6%), and more held layers by 0.07 eV (3.3%), where the percentages are of those energies' mean size.", "method": "Plane-wave PAW DFT in our DFT code. rev-vdW-DF2 made the structures and vibrations, from starts that learned potentials proposed, and r²SCAN+rVV10, optB88-vdW and RPBE are single points on those structures. optB88-vdW is close kin to rev-vdW-DF2, so their agreement shows little, and RPBE has no dispersion, so it binds large fragments too weakly. A star marks what is adsorbed. Each fragment is alone in its cell on a clean face, where a film that grows is crowded and rough. Energies are electronic, with no zero-point energy unless they say so. The slab is Ru64, with its lowest 32 atoms held, in a cell of 1.02 nm² by 22.5 Å, with a dipole correction. Its k-mesh is 2×2 shifted for structures and 3×3 shifted for energies, which are extrapolated from a Gaussian smearing of 0.2 eV. Each energy had a search for lower electronic states. rev-vdW-DF2's also tested for a magnet, and the other methods have spin only where it found one. Wavenumbers are with the slab held still, so by the reduced mass the stretch of a bond to one of its atoms is too low, by up to about half where that atom is much the lighter. Reactants and products are each at their lowest found, and apart, from runs that aren't among those timed here. Free molecules and solids were relaxed in rev-vdW-DF2 too, in cells and meshes of their own, and each method has one cutoff for them and the slab. Atoms count as bonded within 1.22 times the sum of their covalent radii plus 0.1 Å, and hollows of different stacking aren't told apart.", "search": "The learned potential PET-MAD began 18 scans and 40 guesses with the bonds half made, and refined the lowest, which it also tried at 24 other places. Another learned potential climbed from 32 copies of the lowest tops. DFT tried 3 of the lowest paths, and a lower one may exist. Moves between sites and conformers are taken to be faster than the step. One calculator jumped between all these structures, which is the likely cause of any warning on its trajectory's energy.", "known_errors": ["Against 15 barriers of small molecules on Ru, Rh, Ir and NiAl, derived from measurements (three are those of functionals that match molecular beams, one of them RPBE), the mean absolute error was 0.41 eV (46% of the mean size) in rev-vdW-DF2, 0.50 (55%) in r²SCAN+rVV10, 0.35 (39%) in optB88-vdW and 0.16 (18%) in RPBE. On average rev-vdW-DF2 put the 7 from the gas 0.56 eV (77%) too low, the 5 splittings on the surface 0.29 eV (31%) too low and the 3 recombinations 0.28 eV (22%) too high. In rev-vdW-DF2, 29 differences between them of over 0.2 eV (0.87 on average) were 58% off, and 86% had the right sign. So rev-vdW-DF2 missed our pass mark (0.2 eV and 25%, with differences under 50% off and 85% right in sign). RPBE met it. Trends between faces are barely tested. No measured case had a halogen, a precursor or a large ligand, or was on Mo or a silicide.", "A random 162 steps were searched again on PET-MAD alone, about three times as hard and from another seed. In rev-vdW-DF2 its top was over 0.1 eV lower (about 14% of a typical barrier) in 24, and that much higher in 11. Only 10 of the lower ones were converged saddles that lead to the products, and those were at most 0.5 eV lower.", "As a test of the program alone, VASP made r²SCAN+rVV10 single points on the same structures for 1099 steps of smaller fragments without spin. Its barriers differed from our DFT code's by a mean 0.004 eV (0.6% of their mean size), and by at most 0.03."], "outcome": "The top is a saddle that was converged on DFT's forces, with a negative curvature along its mode. DFT relaxations from its two sides gave the structures before and after it. Those could stop at 0.05 eV/Å, so either may be a shelf and no true minimum.", "top_above_the_reactants_eV": {"rev-vdW-DF2": 1.35, "r²SCAN+rVV10": 1.46, "optB88-vdW": 1.3, "RPBE": 1.4, "range": "0.16 eV, 12% of their mean size (0.16 eV without RPBE)"}, "top_above_the_free_molecule_eV": {"rev-vdW-DF2": -0.78, "r²SCAN+rVV10": -1.05, "optB88-vdW": -0.62, "RPBE": 0.05, "range": "1.10 eV, 176% of their mean size (0.43 eV without RPBE)", "signs": "differ, but only by RPBE's"}, "reaction_energy_eV": {"rev-vdW-DF2": 0.73, "r²SCAN+rVV10": 0.72, "optB88-vdW": 0.73, "RPBE": 0.89, "range": "0.17 eV, 22% of their mean size (0.01 eV without RPBE)", "signs": "agree"}, "rates": {"about": "By transition-state theory, at kT/h over the highest in free energy of the top and the two sides, with no tunnelling, diffusion or count of equivalent paths. Where two fragments meet, a constant is per site, and is to be multiplied by both coverages. The adsorbate's atoms vibrate harmonically on a rigid slab, with imaginary modes and those under 50 cm⁻¹ raised to that, which understates the entropy of what is loosely bound.", "°C": [200, 300, 400], "forward": {"rev-vdW-DF2_zero_point_change_to_the_top_eV": -0.05, "rev-vdW-DF2_prefactor_over_the_top_at_300_°C_per_s": "8.4e+12", "log10_rate_constant_per_s": {"rev-vdW-DF2": [-0.9, 1.6, 3.3], "r²SCAN+rVV10": [-2.1, 0.6, 2.5], "optB88-vdW": [-0.5, 1.9, 3.6], "RPBE": [-1.5, 1.1, 2.9], "range": [1.6, 1.3, 1.1], "range_without_RPBE": [1.6, 1.3, 1.1]}}, "backward": {"rev-vdW-DF2_zero_point_change_to_the_top_eV": 0.02, "rev-vdW-DF2_prefactor_over_the_top_at_300_°C_per_s": "8.8e+12", "log10_rate_constant_per_s": {"rev-vdW-DF2": [6.1, 7.4, 8.2], "r²SCAN+rVV10": [4.8, 6.3, 7.3], "optB88-vdW": [6.6, 7.8, 8.5], "RPBE": [7.3, 8.3, 9.0], "range": [2.5, 2.0, 1.7], "range_without_RPBE": [1.8, 1.5, 1.2]}}, "from_the_gas": {"about": "Of an ideal gas that is trapped at every collision, and then either leaves or takes this step, on 15 sites a nm².", "collisions_per_site_and_s_at_10_Pa": [15000.0, 13000.0, 12000.0], "log10_chance_per_collision": {"rev-vdW-DF2": [0.0, 0.0, 0.0], "r²SCAN+rVV10": [0.0, 0.0, 0.0], "optB88-vdW": [0.0, 0.0, -0.1], "RPBE": [-4.4, -4.3, -4.2], "range": [4.4, 4.3, 4.2], "range_without_RPBE": [0.0, 0.0, 0.1]}}}, "in_rev-vdW-DF2": {"apart": {"BH2OH*": "B to 3 Ru; H to 1 Ru (×2); O to 1 Ru", "BH2*": "B to 3 Ru; H to 1 Ru (×2)", "OH*": "O to 3 Ru"}, "along_the_path": {"before": {"eV_against_the_top_on_the_structures_mesh": -1.35, "parting_B1–O4_Å": 1.42, "bonded": "B to 3 Ru; H to 1 Ru (×2); O to 1 Ru"}, "top": {"eV_against_the_top_on_the_structures_mesh": 0.0, "parting_B1–O4_Å": 2.04, "bonded": "B to 3 Ru; H to 1 Ru; O to 2 Ru"}, "after": {"eV_against_the_top_on_the_structures_mesh": -0.51, "parting_B1–O4_Å": 2.95, "bonded": "B to 3 Ru; H to 1 Ru; O to 3 Ru"}}, "at_the_top": {"bonds_to_the_slab_Å": {"B1–Ru(s)": [2.13, 2.27, 2.28], "H3–Ru(s)": [1.74], "O4–Ru(s)": [2.15, 2.26]}, "own_bonds_Å": {"B1–H2": 1.2, "B1–H3": 1.36, "O4–H5": 0.98}, "bader_charge_e": -0.48, "bader_charges_e": {"B1": 0.9, "H2": -0.54, "H3": -0.34, "O4": -1.04, "H5": 0.55}, "work_function_eV": {"clean": 5.3, "with_it": 5.02}, "d_band_centre_of_the_bonded_atoms_when_clean_eV": -1.46, "largest_move_of_a_slab_atom_Å": 0.09, "wavenumbers_cm-1": "346i 167 198 295 383 429 578 603 633 699 734 1325 1699 2521 3541", "structure_Å": "B1 0.00 0.00 1.57; H2 0.26 0.53 2.62; H3 -1.18 -0.65 1.75; O4 0.89 -1.81 1.81; H5 1.66 -2.04 2.37; Ru(s) -1.27 -0.70 0.01; Ru(s) 1.53 -0.74 0.07; Ru(s) 0.15 1.70 0.05; Ru(s) 0.19 -3.04 0.05"}}, "notes": ["No barrier was sought between the gas and its adsorbed state."], "run_times": ["a search for a fragment's poses with the learned potential PET-MAD (69 atoms): 114 s on 16 vCPUs (Intel Xeon).", "a search for a step's saddles with the learned potential PET-MAD (69 atoms): 1,027 s on 16 vCPUs (Intel Xeon).", "rev-vdW-DF2 search for a saddle and its ends in our DFT code, with the learned potential PET-MAD choosing the steps, 2 runs (69 atoms): 349 to 1,082 s each on 16 vCPUs (AMD EPYC, Intel Xeon).", "rev-vdW-DF2 relaxation of a slab in our DFT code (64 atoms): 29 s on 16 vCPUs (AMD EPYC).", "rev-vdW-DF2 single point on a slab in our DFT code, with a search for lower electronic states, 3 runs (64 to 69 atoms): 16 to 497 s each on 16 vCPUs (AMD EPYC, Intel Xeon).", "r²SCAN+rVV10 single point on a slab in our DFT code, with a search for lower electronic states, 2 runs (64 to 69 atoms): 130 to 309 s each on 16 vCPUs (AMD EPYC, Intel Xeon).", "optB88-vdW single point on a slab in our DFT code, with a search for lower electronic states, 2 runs (64 to 69 atoms): 32 to 107 s each on 16 vCPUs (AMD EPYC, Intel Xeon).", "RPBE single point on a slab in our DFT code, with a search for lower electronic states, 2 runs (64 to 69 atoms): 24 to 48 s each on 16 vCPUs (AMD EPYC, Intel Xeon).", "searches for saddles and their ends with a learned potential, and not DFT (69 atoms): 14 s on one shared H100.", "rev-vdW-DF2 force constants of an adsorbate by finite differences in our DFT code (69 atoms): 645 s on 16 vCPUs (AMD EPYC)."]}